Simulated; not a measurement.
{"formula": "In2CrZr2S6", "space_group": "C2/m", "property": "dielectric response", "method": {"name": "r²SCAN+U+rVV10 (U = 1 eV on Cr) finite displacements for the vibrations and the Born charges, by forces and Berry phases, and PBEsol+U (U = 2.8 eV on Cr) perturbation theory for the electronic permittivity, at 0 K, in its magnetic order", "program": "dft", "known_error": "In our tests on magnetic insulators, nearly all with a U, PBEsol's electronic permittivity on its own structures was typically 17% above the measured one (17 crystals, whose mean errors ran from 5 to 40%), and in CrN, where it stood in as it does here, both permittivities were about 35% above those of one measured film."}, "notes": ["The indices and the reflectance, at normal incidence, hold well below the gap and above the vibrations, and the polarisability is by Clausius and Mossotti's relation. A single permittivity is a mean over directions, and the single index and the reflectance follow from the mean electronic permittivity. The principal indices are listed lowest first, and the birefringence is their spread.", "Tensors have x along a and y in the plane of a and b, and a Born tensor is that of the atom at its site's listed position, with a row for each direction of the field. An element's sites are numbered in the structure's order.", "The listed frequencies are harmonic, at Γ and transverse, with each degenerate set given once, and a negative one is imaginary. Stability away from Γ wasn't calculated.", "The remaining notes are on the crystal's structure and ground state.", "r²SCAN can choose the wrong magnetic order, or give one to a crystal that really has none."], "caution": "Some of these results are doubtful; see the notes after them.", "structure": {"cell": {"a": 6.346, "b": 11.029, "c": 7.746, "beta": 105.43}, "sites": [["In", "4g", 0, 0.1656, 0], ["Cr", "2c", 0, 0, 0.5], ["Zr", "4h", 0, 0.33, 0.5], ["S", "4i", 0.26, 0, 0.3156], ["S", "8j", 0.2359, 0.1672, 0.6986]], "relaxed_in": "r²SCAN", "starting_structure": "a calculated one from the Alexandria database"}, "values": {"static_permittivity": null, "electronic_permittivity": 13.7, "ionic_permittivity": null, "refractive_index": 3.7, "principal_refractive_indices": [3.374, 3.778, 3.93], "birefringence": 0.557, "reflectance_below_the_gap": 0.33, "electronic_polarisability_Å3_per_formula_unit": 49.7, "static_permittivity_tensor": null, "electronic_permittivity_tensor": [[15.3, 0, -0.3], [0, 11.4, 0], [-0.3, 0, 14.4]], "born_charges_e": [{"site": "In", "mean": 2.63, "tensor": [[1.72, 0, -0.06], [0, 1.65, 0], [-0.01, 0, 4.52]]}, {"site": "Cr", "mean": 1.68, "tensor": [[2.54, 0, -0.65], [0, 1.59, 0], [0.38, 0, 0.91]]}, {"site": "Zr", "mean": 5.37, "tensor": [[7.57, 0, -0.23], [0, 5.2, 0], [0.13, 0, 3.33]]}, {"site": "S1", "mean": -2.83, "tensor": [[-2.64, 0, -0.97], [0, -3.24, 0], [-1.14, 0, -2.61]]}, {"site": "S2", "mean": -3.01, "tensor": [[-3.96, 0.42, 0.79], [0.58, -2.2, -0.25], [0.42, 0.43, -2.85]]}], "infrared_active_frequencies_cm-1": [49, 55, 68, 113, 125, 136, 179, 189, 224, 252, 253, 270, 277, 310, 322], "permittivity_that_each_adds": null, "other_optical_frequencies_cm-1": [-24, 55, 61, 85, 99, 162, 171, 176, 235, 236, 248, 251, 275, 279, 314], "highest_polar_longitudinal_frequency_cm-1": 337}, "ground_state": {"method": "r²SCAN", "program": "dft", "energy_above_hull_meV_per_atom": 51, "magnetic_order": "antiferromagnetic"}, "notes_on_the_results": {"notes": ["In r²SCAN the gap is under 0.3 eV, so the crystal was relaxed again in r²SCAN+U+rVV10, with a U of 1 eV on Cr. These results are for that crystal, and the structure that is given is the one from which it began. The new cell is 1.6% smaller, and its gap on the k-mesh is 0.37 eV.", "Perturbation theory here doesn't take r²SCAN with spin, so the electronic permittivity is PBEsol+U's, on the same structure. HSE06 gave no electronic permittivity. The response to a field didn't converge with the k-points of our usual mesh, and no finer one was run. So PBEsol stood in for HSE06, with a U of 2.8 eV on Cr. In our tests PBEsol+U's value was 8 to 34% above HSE06's in seven magnets, and 81% in one with a narrow gap, so it doesn't compare well with another crystal's in HSE06.", "The static permittivity is too unsure to count as a result. A vibration at Γ is imaginary, at 24i cm⁻¹, so in r²SCAN+U+rVV10 the crystal would distort, unless zero-point motion or heat holds it. The ions' response holds only at a minimum. Moving the atoms along the vibration at 24i cm⁻¹ would lower the space group to P-1. As calculated, the static permittivity would be 22.7 along b, and from 40.4 to 53.9 in the plane of a and c, with a mean of 39.0.", "The lowest optical vibration's kinetic energy is 77% In and 22% S, and the highest one's 100% S.", "By site, the lowest vibration's kinetic energy is 77% In and 22% S2.", "With so narrow a gap the electronic permittivity can be far off.", "The structure's symmetry forbids piezoelectricity.", "For comparison, the crystal was relaxed again and calculated wholly in PBEsol, with a U of 2.8 eV on Cr, without dispersion forces. Against the new cell's, its volume there is 3.0% smaller. Its gap on the k-mesh is then 0.15 eV. That gives a mean electronic permittivity of 15.20 and no firm static one, with the lowest vibration at 25i cm⁻¹. That relaxation, and any run in PBEsol with phonons or Berry phases, count in this record's times, but not in its values.", "A separate calculation in HSE06, on the structure that is given, and free to go on to a finer k-mesh, gave a mean electronic permittivity of 9.50. HSE06 was usually the nearer to measurement in our tests on magnets, so this record's electronic permittivity and indices may be too high by more than its known error says. But with so narrow a gap HSE06's can be far off too.", "The remaining notes are on the crystal's structure and ground state.", "Calculated moments can open a gap as narrow as this crystal's in one that is really a metal, as r²SCAN's do in TaSe₂, though a real gap may also be wider."]}, "run_times": {"this_property": ["r²SCAN+U+rVV10 single point, 3 runs (22 atoms, spin-polarised): from 8 s (24 k-points) to 21 s (96 k-points) on 16 vCPUs (AMD EPYC), summing to 38 s.", "r²SCAN+U+rVV10 single point, 2 runs (22 atoms, 12 k-points, spin-polarised, light settings): 20 to 28 s each on 4 vCPUs (Intel Xeon).", "r²SCAN+U+rVV10 search for the lowest filling of the orbitals, 2 runs (22 atoms, 9 k-points, spin-polarised, light settings): 36 s each on 4 vCPUs (Intel Xeon).", "r²SCAN+U+rVV10 relaxation, 2 runs (22 atoms, spin-polarised): 30 s (36 k-points, 7 steps) and 31 s (80 k-points, 2 steps) on 16 vCPUs.", "r²SCAN+U+rVV10 single point with band energies, 3 runs (22 atoms, 80 k-points, spin-polarised): from 25 s (bands at 33 k-points) to 1.7 min (bands at 39 k-points) on 16 vCPUs, summing to 3.1 min.", "r²SCAN+U+rVV10 finite-difference Γ-point phonons with their ground state (22 atoms, 80 k-points, spin-polarised): 10 min on 16 vCPUs (AMD EPYC).", "r²SCAN+U+rVV10 single point with Berry-phase polarisation, 19 runs (22 atoms, 96 k-points, spin-polarised): 14 to 72 s each on 16 vCPUs, summing to 17 min.", "HSE06 single point (22 atoms, 16 k-points, spin-polarised): 8.9 min on 16 vCPUs (AMD EPYC).", "HSE06 DFPT permittivity and Born charges with their ground state (22 atoms, 16 k-points, spin-polarised): 54 min on 32 vCPUs (Intel Xeon).", "PBEsol+U single point, 6 runs (22 atoms, spin-polarised): from 13 s (12 k-points, light settings) to 23 s (24 k-points) on 4 vCPUs (Intel Xeon), summing to 1.8 min.", "PBEsol+U single point, 2 runs (22 atoms, spin-polarised): 14 s (96 k-points) and 27 s (80 k-points) on 16 vCPUs.", "PBEsol+U search for the lowest filling of the orbitals, 3 runs (22 atoms, 9 k-points, spin-polarised, light settings): 14 to 84 s each on 4 vCPUs (Intel Xeon), summing to 2.0 min.", "PBEsol+U single point with band energies, 6 runs (22 atoms, 80 k-points, spin-polarised): from 18 s (bands at 35 k-points) to 80 s (bands at 63 k-points) on 16 vCPUs, summing to 4.4 min.", "PBEsol+U DFPT permittivity and Born charges with their ground state (22 atoms, 80 k-points, 200-point k-mesh for the density and further k-points of its own for the field's response, spin-polarised): 7.6 min on 32 vCPUs (Intel Xeon).", "PBEsol+U relaxation, 2 runs (22 atoms, spin-polarised): 11 s (80 k-points, 2 steps) and 35 s (45 k-points, 7 steps) on 16 vCPUs.", "PBEsol+U DFPT Γ-point phonons, permittivity and Born charges with their ground state (22 atoms, 80 k-points, further k-points of its own for the field's response, spin-polarised): 13 min on 16 vCPUs (Intel Xeon).", "Together these used 49 vCPU-hours."]}}